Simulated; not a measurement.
{"fragment": "OOH", "formula": "HO2", "covered_by": "Cl*, 10 in the cell, or 8.9 a nm²", "face": "Mo(110)", "about": "Part of a network of reactions for the thermal atomic layer deposition of Mo on itself. The slab was cut from the crystal at rev-vdW-DF2's lattice (a = 3.149 Å), and is 6.7 Å thick, with its lowest 50% of atoms held. In rev-vdW-DF2's tests of this slab with Cl, CO and an adatom, a finer k-mesh than the energies' moved an energy of adsorption by up to 0.03 eV (1.5%), a wider cell (where the site was the same) by 0.02 eV (0.8%), and more held layers by 0.02 eV (0.9%), where the percentages are of those energies' mean size. ", "method": "Plane-wave PAW DFT in our DFT code. rev-vdW-DF2 made the structures and vibrations, from starts that learned potentials proposed, and r²SCAN+rVV10, optB88-vdW and RPBE are single points on those structures. optB88-vdW is close kin to rev-vdW-DF2, so their agreement shows little. RPBE has no dispersion, so it binds large fragments too weakly, to the slab and to each other. A star marks what is adsorbed. Energies are electronic, with no zero-point energy unless they say so. PET-MAD ran with D3 dispersion. The slab is Mo64, with its lowest 32 atoms held, in a cell of 1.12 nm² by 22.5 Å, with a dipole correction. Its k-mesh is 2×2 shifted for structures and 3×3 for energies, which are extrapolated from a Gaussian smearing of 0.2 eV. Each energy had a search for lower electronic states. rev-vdW-DF2's also tested for a magnet, and the other methods have spin only where it found one. In a bond or a structure the slab's atoms are marked (s) and the layer's (l), and z is from the slab's highest atom under the layer alone. Atoms count as bonded within 1.22 times the sum of their covalent radii plus 0.1 Å, and hollows of different stacking aren't told apart. The layer's copies are spectators, and whatever the equation names is added to them. Every structure has that same count, which stay whole on the slab but are arranged anew, and its energy is taken against the layer alone, as its own search arranged it, which needn't be the lowest way. What is added can squeeze the spectators into the rest of a small cell, which can cost more than on a wide face at this coverage. Only a metal atom that is added, bare or in a complex, may bond to spectators, and not if one of its ligands is their like. Any other bond to one counts as another species, and so as another step. Whether such a layer would form, or last at a process's temperature, isn't tested here.", "the_layer_alone_in_rev-vdW-DF2": {"copies_by_their_bonds": {"Cl to 3 Mo": 10}}, "known_errors": ["Against 9 binding energies of H, O and small molecules on Ru, Rh and Ir, derived from measurements, the mean absolute error was 0.33 eV (29% of the mean size) in rev-vdW-DF2, 0.49 (43%) in r²SCAN+rVV10, 0.33 (29%) in optB88-vdW and 0.29 (25%) in RPBE. In rev-vdW-DF2, all of them were too strong. RPBE's error is mostly that of NH₃ and two alkanes, which it binds too weakly or not at all. In rev-vdW-DF2, 7 differences between them of over 0.2 eV (0.61 on average) were 25% off, and 100% had the right sign. So rev-vdW-DF2 missed our pass mark (0.2 eV and 25%, with differences under 50% off and 85% right in sign). Trends between faces are barely tested. No measured case had a halogen, a precursor or a large ligand, or was on Mo or a compound.", "That check is of clean faces. Among spectators only two values were checked, water's binding among O on Ru and CO's barrier to burning among O on Rh (with 0.44 of a layer, against the measured 0.5), and the mean absolute error was 0.18 eV (20% of the mean size) in rev-vdW-DF2, 0.33 (37%) in r²SCAN+rVV10, 0.18 (21%) in optB88-vdW and 0.27 (30%) in RPBE. These are too few for a pass.", "A lower arrangement may exist. A fragment that is no step's reactant has seldom had such a start.", "Of 161 random states and tops on covered faces, a search twice as long from another seed found one lower by over 0.1 eV for 29 (18%), by 1.12 eV at most, and only a higher one for 25. It found one for 1 of the 2 that had none.", "In 14 random cases with no spin in the narrower cells, VASP's r²SCAN+rVV10 gave the saddles' heights over their two ends within 0.008 eV of this program's on average (1.0% of their mean size), and 0.04 eV at worst."], "search": "The learned potential PET-MAD relaxed 56 starts, and then 48 changes to the lowest. Some were set aside, as it broke up (33 starts). Another learned potential relaxed the lowest again. DFT relaxed 4 of the proposed structures.", "run_times": ["a search for a fragment's layers with the learned potential PET-MAD (80 atoms): 1,005 s on 16 vCPUs (AMD EPYC).", "anneals by molecular dynamics, and relaxations with a learned potential, and not DFT (74 atoms): 76 s on one shared H100.", "relaxations with a learned potential, and not DFT, 2 runs (74 to 77 atoms): 2 s each on one shared H100.", "rev-vdW-DF2 relaxation of a slab in our DFT code, 8 runs (74 to 77 atoms): 46 to 752 s each on 16 vCPUs (AMD EPYC, Intel Xeon).", "rev-vdW-DF2 single point on a slab in our DFT code, with a search for lower electronic states, 2 runs (74 atoms): 24 to 281 s each on 16 vCPUs (AMD EPYC).", "a search for a fragment's poses with the learned potential PET-MAD (67 atoms): 119 s on 16 vCPUs (AMD EPYC).", "a search for a fragment's poses among spectators with the learned potential PET-MAD (77 atoms): 423 s on 16 vCPUs (AMD EPYC).", "r²SCAN+rVV10 single point on a slab in our DFT code, with a search for lower electronic states (74 atoms): 142 s on 16 vCPUs (AMD EPYC).", "optB88-vdW single point on a slab in our DFT code, with a search for lower electronic states (74 atoms): 40 s on 16 vCPUs (AMD EPYC).", "RPBE single point on a slab in our DFT code, with a search for lower electronic states (74 atoms): 28 s on 16 vCPUs (AMD EPYC)."]}